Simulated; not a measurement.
{"material": "amorphous SiO₂/largely crystalline HfO₂ with an oxide layer of 75% Mo and 25% Sc", "family": "dipole layers between amorphous silica and largely crystalline hafnia", "design": {"dopant": "Sc", "codopant": "Mo", "share": 75}, "added_cations_1e14_per_cm2": {"Mo": 5.44, "Sc": 1.81}, "method": "Learned potentials made this structure. NEP89 quenched the two films, and PET-MAD relaxed them, and then, with every mass set to 25 u, melted the middle of the stack at 5000 K, held it at 3200 K for 4.5 ps, cooled it to 1400 K in 9 ps and then to 100 K, and relaxed it. r²SCAN at 500 eV (PAW, Γ point, dipole correction) then relaxed it for up to 12 steps, towards 0.12 eV/Å. Atoms tagged 0 stayed where the potentials put them, and those tagged 2 moved as one body. The undoped stacks' and crystalline oxides' values were calculated beforehand in the DFT code, with the same PAW files. A threshold shift is the vacuum step of a blank, which is the same stack with a layer of HfO₂, less this stack's.", "check_against_measurements": "This method missed its check: for six elements, differences between mean shifts were 0.32 V off, where 0.25 was allowed and predicting no change gives 0.44. That supports a large change's direction, and not its size. The other quantities are unchecked. No measured shift was compared for Mo. Measured with Sc alone, in other stacks: −0.05 V for a whole film of its oxide, with fixed charge taken out (Adachi et al., ECS Transactions 11(4), 157, 2007).", "limits": "There is no silicon channel, gate metal or fixed charge, and the layer was put at the interface by hand. The potentials have no explicit long-range electrostatics. PET-MAD's energies favour large dipoles more than r²SCAN's do, so it probably exaggerates differences between layers. The slab's free faces can set its gap. The melt's height is fixed by an assumed volume for each oxide, which the added thickness mostly repeats.", "note": "This is one small glass. Its step scatters from glass to glass by 0.6 to 1.2 V, depending on the layer, so only the mean of many is a prediction. A state's shares are as the DFT code divides it among the atoms, and another division would give other shares.", "zero_of_the_shifts": "The blank only adds HfO₂ to HfO₂, which should shift nothing, yet its vacuum step lies 0.26 ± 0.05 V from that of the stack with no layer, for an unknown cause. So the zero of these shifts is unsure by about that much, and those from the blank were mostly more negative than the measured ones. This layer's mean shift is negative from the blank and positive from the stack with no layer, so the calculation doesn't show which way it moves a threshold.", "threshold_shift_of_all_cells_V": {"mean": -0.142, "standard_error": 0.07, "cells": 127, "mean_from_the_stack_with_no_layer": 0.121}, "r2SCAN": {"vacuum_step_hafnia_less_silica_eV": -0.716, "slab_gap_eV": 2.145, "highest_filled_state_shares": {"O": 0.95, "Si": 0.0, "Hf": 0.05, "Mo": 0.0, "Sc": 0.0}, "lowest_empty_state_shares": {"O": 0.4, "Si": 0.01, "Hf": 0.01, "Mo": 0.57, "Sc": 0.01}, "threshold_shift_V": -1.124, "largest_force_left_eV_per_angstrom": 0.324, "dopants": {"Mo": {"effective_coordination_number": 3.73, "oxygen_bond_angstrom": 1.783, "share_of_its_oxygens_on_Si": 0.23, "share_of_its_oxygens_on_Hf": 0.42}, "Sc": {"effective_coordination_number": 5.37, "oxygen_bond_angstrom": 2.095, "share_of_its_oxygens_on_Si": 0.17, "share_of_its_oxygens_on_Hf": 0.67}}, "Si_O_Si_bridges": 42, "oxygens_on_one_Si": 12, "O_O_bonds": 0}, "structure_from_the_learned_potentials": {"cell_angstrom": [10.5, 10.5, 31.0], "elements": "O Si O Si O O Si Si O Si O Si O O O O Si O O O O Si Si O O O Si O O O O O Si O O O O Si O O O O Si O O Si Si Si O O O Si O O Si O O O O O O Si Si O O O O O Si Si Si Si O Hf O O Hf O O O Hf Hf O O O Hf O Hf O Hf O O Hf O O O O Hf O O O O O Hf Hf O O Hf Hf O O Hf Hf O Hf O O Hf O O O O O O O O Hf O Hf O Hf O O O O O O Hf O O O Hf Hf Hf O O Mo Mo O Sc O O Mo O O O O O O O Mo O O O O Mo O Sc O Mo O O O", "tags": "00111000011111000101011110011001010101110110101111110011011000000000001111222222211212111121222212111111212122222222212111122221112212121111211111111111111111111111111111111", "positions_angstrom": [[10.264, 2.8, 5.729], [2.263, 7.018, 7.273], [5.02, 5.366, 12.59], [7.344, 2.231, 13.789], [6.054, 7.795, 12.113], [3.798, 2.827, 8.518], [10.419, 5.594, 7.769], [8.931, 3.667, 6.238], [3.517, 6.931, 6.27], [5.333, 6.484, 11.469], [4.414, 10.265, 10.925], [4.116, 2.903, 10.054], [0.471, 3.112, 11.752], [3.87, 6.978, 10.986], [2.628, 7.058, 8.854], [5.298, 7.05, 8.094], [6.586, 6.3, 8.686], [9.635, 1.26, 17.045], [7.691, 7.498, 8.751], [8.353, 7.446, 11.092], [1.378, 5.684, 7.09], [2.436, 6.383, 18.526], [7.376, 8.612, 11.696], [8.908, 2.666, 10.157], [10.208, 0.736, 11.005], [4.754, 1.205, 6.577], [3.985, 2.627, 6.914], [6.983, 9.979, 10.849], [0.33, 9.29, 17.919], [5.816, 10.239, 8.548], [1.142, 0.468, 6.359], [9.362, 8.802, 15.703], [9.658, 3.0, 8.799], [9.242, 10.454, 19.96], [2.437, 2.69, 6.366], [7.708, 6.213, 14.873], [10.167, 6.987, 8.545], [1.23, 4.522, 12.168], [5.535, 1.965, 10.203], [5.803, 1.892, 13.49], [7.506, 3.908, 5.452], [1.872, 10.025, 11.238], [5.723, 0.288, 10.115], [3.308, 9.922, 7.669], [0.926, 6.896, 18.209], [5.055, 7.336, 6.507], [0.546, 10.056, 10.29], [9.092, 7.661, 9.613], [6.231, 5.883, 10.227], [8.521, 2.133, 12.636], [9.927, 8.907, 10.201], [3.803, 5.088, 13.735], [1.452, 8.335, 6.765], [1.031, 9.946, 8.766], [2.922, 5.982, 10.135], [3.81, 4.539, 10.158], [5.306, 8.948, 6.283], [1.535, 5.546, 10.888], [6.52, 1.246, 17.159], [5.923, 6.235, 5.641], [10.247, 4.506, 8.951], [1.723, 9.815, 7.344], [6.281, 4.722, 6.213], [6.855, 5.044, 7.702], [4.933, 3.802, 6.285], [8.547, 2.899, 7.621], [9.44, 5.187, 6.548], [0.447, 2.175, 8.214], [0.943, 2.064, 6.644], [4.836, 10.209, 7.242], [3.115, 0.52, 11.529], [9.678, 2.173, 11.492], [4.244, 2.474, 21.622], [0.407, 9.278, 20.013], [0.628, 6.308, 25.485], [0.623, 8.75, 25.547], [9.377, 2.362, 25.124], [2.374, 6.357, 23.526], [4.123, 6.307, 25.483], [2.375, 1.109, 23.542], [2.374, 7.603, 25.115], [4.225, 9.243, 20.067], [6.179, 5.034, 16.881], [9.374, 9.082, 23.733], [2.389, 5.307, 19.809], [5.876, 2.362, 25.124], [5.824, 5.136, 19.925], [5.998, 1.396, 21.485], [9.422, 5.084, 19.986], [2.495, 6.612, 21.491], [5.871, 6.361, 23.526], [9.768, 2.516, 19.56], [0.627, 4.944, 24.008], [2.374, 3.827, 23.727], [7.625, 8.75, 25.548], [0.625, 3.506, 25.543], [6.032, 0.105, 19.878], [9.374, 7.605, 25.117], [5.94, 2.58, 19.736], [5.953, 8.05, 19.878], [7.596, 10.468, 21.936], [4.901, 6.281, 14.819], [7.734, 2.525, 21.478], [9.383, 6.521, 21.366], [4.125, 10.196, 24.024], [0.805, 7.711, 21.247], [9.377, 6.357, 23.53], [0.681, 3.891, 20.2], [7.626, 10.198, 24.027], [5.876, 3.832, 23.729], [7.626, 1.064, 25.501], [2.375, 2.359, 25.125], [0.625, 10.196, 24.025], [9.378, 3.828, 23.725], [7.628, 4.944, 24.006], [0.628, 1.062, 25.501], [4.123, 8.748, 25.545], [9.418, 1.376, 21.398], [4.126, 1.062, 25.5], [0.135, 5.168, 13.167], [4.076, 5.173, 21.819], [0.705, 5.232, 21.866], [2.29, 10.191, 20.059], [5.876, 9.086, 23.737], [7.628, 3.506, 25.539], [5.875, 1.113, 23.542], [5.874, 7.604, 25.115], [2.557, 5.601, 14.649], [7.63, 9.123, 20.375], [4.245, 10.339, 18.233], [4.124, 4.943, 24.008], [2.374, 9.082, 23.734], [7.616, 5.246, 21.826], [9.376, 1.108, 23.544], [7.62, 7.722, 21.792], [7.623, 6.309, 25.479], [4.199, 10.467, 21.796], [2.368, 1.255, 21.418], [0.603, 2.486, 21.715], [9.21, 7.946, 19.862], [4.124, 3.505, 25.541], [4.21, 3.783, 20.088], [1.649, 4.605, 16.088], [5.884, 6.558, 21.383], [2.399, 2.728, 20.021], [1.812, 8.423, 15.849], [5.262, 1.324, 18.275], [0.443, 7.982, 16.682], [4.38, 1.03, 15.673], [7.615, 4.039, 20.046], [0.545, 10.453, 21.846], [0.838, 3.833, 18.015], [6.244, 5.21, 15.215], [3.239, 0.865, 13.138], [7.877, 0.945, 14.777], [2.499, 2.828, 15.199], [3.131, 7.619, 19.292], [3.016, 2.003, 10.849], [4.672, 3.884, 14.576], [8.133, 9.165, 13.075], [8.966, 10.026, 14.442], [2.748, 4.178, 12.722], [4.208, 2.763, 18.074], [7.531, 3.7, 14.479], [2.977, 5.546, 17.297], [3.94, 2.031, 14.419], [8.129, 3.576, 17.88], [9.373, 5.075, 14.631], [10.43, 0.1, 13.889], [9.698, 2.88, 17.546], [4.118, 7.778, 21.65], [0.124, 6.223, 15.886], [10.206, 3.65, 15.808]]}, "structure_after_r2SCAN": {"cell_angstrom": [10.5, 10.5, 31.0], "elements": "O Si O Si O O Si Si O Si O Si O O O O Si O O O O Si Si O O O Si O O O O O Si O O O O Si O O O O Si O O Si Si Si O O O Si O O Si O O O O O O Si Si O O O O O Si Si Si Si O Hf O O Hf O O O Hf Hf O O O Hf O Hf O Hf O O Hf O O O O Hf O O O O O Hf Hf O O Hf Hf O O Hf Hf O Hf O O Hf O O O O O O O O Hf O Hf O Hf O O O O O O Hf O O O Hf Hf Hf O O Mo Mo O Sc O O Mo O O O O O O O Mo O O O O Mo O Sc O Mo O O O", "tags": "00111000011111000101011110011001010101110110101111110011011000000000001111222222211212111121222212111111212122222222212111122221112212121111211111111111111111111111111111111", "positions_angstrom": [[10.264, 2.8, 5.729], [2.263, 7.018, 7.273], [5.094, 5.479, 12.666], [7.756, 2.035, 13.908], [6.076, 7.85, 12.092], [3.798, 2.827, 8.518], [10.419, 5.594, 7.769], [8.931, 3.667, 6.238], [3.517, 6.931, 6.27], [5.369, 6.527, 11.477], [4.51, 10.197, 10.895], [4.151, 2.871, 10.05], [0.577, 3.121, 11.66], [3.914, 6.985, 10.959], [2.628, 7.058, 8.854], [5.298, 7.05, 8.094], [6.586, 6.3, 8.686], [10.245, 0.881, 16.981], [7.691, 7.498, 8.751], [8.368, 7.436, 11.087], [1.378, 5.684, 7.09], [3.11, 6.005, 18.59], [7.43, 8.623, 11.716], [8.945, 2.642, 10.168], [10.342, 0.729, 10.938], [4.754, 1.205, 6.577], [3.985, 2.627, 6.914], [7.083, 9.991, 10.84], [0.914, 9.056, 17.876], [5.816, 10.239, 8.548], [1.142, 0.468, 6.359], [9.843, 8.53, 15.641], [9.658, 3.0, 8.799], [10.098, 9.861, 19.999], [2.437, 2.69, 6.366], [8.168, 5.885, 15.406], [10.167, 6.987, 8.545], [1.363, 4.458, 12.193], [5.582, 1.952, 10.2], [6.227, 1.618, 13.62], [7.506, 3.908, 5.452], [1.976, 9.966, 11.243], [5.798, 0.277, 10.11], [3.308, 9.922, 7.669], [1.79, 6.919, 18.325], [5.055, 7.336, 6.507], [0.638, 9.998, 10.309], [9.106, 7.661, 9.619], [6.244, 5.89, 10.233], [8.771, 2.017, 12.644], [10.021, 8.838, 10.262], [3.992, 4.764, 13.636], [1.452, 8.335, 6.765], [1.031, 9.946, 8.766], [2.968, 5.972, 10.136], [3.864, 4.519, 10.172], [5.306, 8.948, 6.283], [1.62, 5.539, 10.952], [7.229, 0.629, 17.09], [5.923, 6.235, 5.641], [10.247, 4.506, 8.951], [1.723, 9.815, 7.344], [6.281, 4.722, 6.213], [6.855, 5.044, 7.702], [4.933, 3.802, 6.285], [8.547, 2.899, 7.621], [9.44, 5.187, 6.548], [0.447, 2.175, 8.214], [0.943, 2.064, 6.644], [4.836, 10.209, 7.242], [3.233, 0.447, 11.536], [9.818, 2.148, 11.441], [5.094, 1.842, 21.616], [1.264, 8.654, 19.975], [1.482, 5.674, 25.519], [1.477, 8.116, 25.58], [10.232, 1.728, 25.158], [3.228, 5.723, 23.56], [4.977, 5.673, 25.517], [3.229, 0.476, 23.576], [3.228, 6.969, 25.149], [5.091, 8.637, 20.146], [6.356, 4.452, 17.058], [10.228, 8.448, 23.767], [2.98, 4.853, 19.79], [6.731, 1.728, 25.158], [6.688, 4.522, 19.995], [6.857, 0.781, 21.535], [10.259, 4.556, 20.005], [3.35, 6.015, 21.527], [6.725, 5.727, 23.559], [10.441, 2.021, 19.584], [1.481, 4.31, 24.042], [3.229, 3.194, 23.761], [8.48, 8.116, 25.582], [1.479, 2.872, 25.576], [6.89, -0.495, 19.903], [10.229, 6.972, 25.15], [6.816, 1.962, 19.769], [6.806, 7.444, 19.941], [8.445, 9.843, 21.971], [5.48, 6.183, 15.185], [8.573, 1.907, 21.578], [10.249, 5.944, 21.416], [4.979, 9.562, 24.058], [1.65, 7.114, 21.276], [10.232, 5.724, 23.563], [1.484, 3.329, 20.227], [8.48, 9.564, 24.06], [6.73, 3.198, 23.763], [8.48, 0.43, 25.535], [3.23, 1.725, 25.158], [1.479, 9.562, 24.059], [10.233, 3.194, 23.759], [8.482, 4.31, 24.04], [1.482, 0.428, 25.535], [4.977, 8.114, 25.578], [10.251, 0.745, 21.454], [4.98, 0.428, 25.534], [0.404, 5.04, 13.343], [4.874, 4.55, 21.802], [1.531, 4.608, 21.915], [3.138, 9.612, 20.071], [6.73, 8.452, 23.771], [8.483, 2.873, 25.573], [6.73, 0.48, 23.576], [6.728, 6.97, 25.149], [3.01, 5.406, 14.708], [8.485, 8.509, 20.412], [5.104, 9.7, 18.272], [4.979, 4.31, 24.041], [3.228, 8.448, 23.767], [8.479, 4.633, 21.875], [10.23, 0.474, 23.577], [8.481, 7.112, 21.832], [8.477, 5.675, 25.513], [5.049, 9.853, 21.84], [3.191, 0.667, 21.438], [1.42, 1.864, 21.698], [10.051, 7.356, 19.886], [4.978, 2.871, 25.574], [5.094, 3.156, 20.097], [2.142, 4.322, 16.164], [6.736, 5.952, 21.427], [3.221, 2.219, 20.075], [2.206, 8.244, 15.659], [6.101, 0.689, 18.332], [0.958, 7.783, 16.646], [4.787, 0.702, 15.672], [8.492, 3.426, 20.135], [1.399, 9.832, 21.87], [1.514, 3.33, 18.024], [6.601, 4.94, 15.467], [3.526, 0.742, 13.13], [8.434, 0.784, 14.819], [3.0, 2.592, 15.254], [4.065, 7.0, 19.414], [3.09, 1.925, 10.849], [5.051, 3.696, 14.386], [8.197, 9.064, 13.122], [9.311, 9.748, 14.406], [2.881, 4.0, 12.667], [5.008, 2.1, 18.17], [7.929, 3.476, 14.614], [3.498, 5.182, 17.299], [4.392, 1.754, 14.451], [8.753, 3.145, 17.933], [9.747, 4.815, 14.913], [10.717, -0.312, 13.629], [10.327, 2.454, 17.61], [4.984, 7.177, 21.743], [0.662, 5.945, 16.173], [10.728, 3.357, 15.894]]}, "run_times": ["melt and quench of 2 cells with the learned potential PET-MAD, 64 runs (173 atoms): 3,276 to 6,754 s each on 4 vCPUs (AMD EPYC).", "r²SCAN relaxation, 128 runs (173 atoms): 110 to 1,056 s each on 16 vCPUs (AMD EPYC, Intel Xeon).", "HSE06 single point, 4 runs (173 atoms): 512 to 878 s each on 16 vCPUs (AMD EPYC, Intel Xeon)."]}